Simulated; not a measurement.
{"formula": "MnPS3", "space_group": "P-31m", "property": "lattice thermal conductivity", "of": {"temperature_K": 300}, "method": {"name": "the phonons' Boltzmann equation with three-phonon, four-phonon and isotope scattering but none by spins, and wave-like tunnelling between branches, on forces from r²SCAN+rVV10", "program": "The DFT code, phono3py 4.13 and FourPhonon 1.3, with our own scripts for the force constants", "known_error": "In our test of r²SCAN+rVV10 near 300 K on 14 crystals of layers or chains, and none of molecules, it was typically a factor of 1.4 from the measured value, and mostly too high. None of those was a metal or a magnet, or held hydrogen."}, "notes": ["The crystal is taken as perfectly ordered, and any mixing of its elements on one kind of site, as in a solid solution, would usually lower the conductivity, and greatly if their masses differ widely.", "The conductivity is a mean over directions, for the perfect lattice as it is at 0 K, whether or not that survives to this temperature.", "The force constants were fitted to the forces in 50 randomly displaced supercells, with Born charges found by perturbation theory with PBEsol+U, on the crystal as relaxed in that, with a U of 3.9 eV on Mn.", "Across weak bonds the value is the least sure: in three layered crystals, other random supercells moved it by 11 to 24%, and the ratio of the best direction to the worst by up to 37%.", "The forces are those of the antiferromagnetic state that was calculated, at 0 K. Heat that the spins carry is left out, and so is their scattering of phonons. That scattering would lower the lattice's part, above all where the spins are disordered. In our test at 300 K, MnF₂, MnO and MnTe, and NiO and Fe₂O₃ with a U, came out at 0.7 to 1.4 times their measured conductivities, but Cr₂O₃ at 3.4 times.", "The strongest bonds set the cubic forces' share, which says little of a loosely held atom.", "The carriers' medians are weighted by the heat that each mode carries, and that of the free path needn't be the product of the other two. These medians follow whichever modes still carry the heat, so more scattering can raise them.", "The carriers' speed along a direction is only its part that way, and the figures that name no direction are of the mean.", "Branches are counted from the lowest at each wavevector.", "The phonons' mesh has 1,089 wavevectors, and a listed mode's share of the heat is that of all its equivalent wavevectors together. The modes nearest Γ also stand for the longer waves that the mesh misses, so their shares, and those of the lowest frequencies, depend on the mesh.", "Tunnelling between branches is in the conductivity, and is left out of the shares of the heat and of the medians.", "The heat capacity and the diffusivity too are the vibrations' alone.", "Wavevectors q are in the reciprocal axes of the conventional cell.", "The remaining notes are on the crystal's structure and ground state.", "Without a U, the gap in r²SCAN+rVV10 of a compound with moments on an open d shell can be several times too narrow.", "r²SCAN+rVV10 can choose the wrong magnetic order, or give one to a crystal that really has none."], "values": {"conductivity_W_per_m_K": 4.9, "conductivity_by_axis_W_per_m_K": {"a": 6.5, "b": 6.5, "c": 1.7}, "isotopically_pure_conductivity_W_per_m_K": 4.9, "conductivity_in_100_nm_grains_W_per_m_K": 3.1, "conductivity_by_axis_within_one_100_nm_grain_W_per_m_K": {"a": 4.2, "b": 4.2, "c": 0.87}, "frequency_below_which_heat_is_carried_in_100_nm_grains_cm-1": {"50%": 60, "90%": 117}, "percent_of_heat_by_the_lowest_three_branches_in_100_nm_grains": 74, "lattice_thermal_diffusivity_mm2_per_s": 2.8, "isochoric_heat_capacity_MJ_per_m3_K": 1.74, "heat_carriers": {"median_free_path_nm": 49, "median_speed_km_per_s": 3.3, "median_lifetime_ps": 14, "percent_of_heat_capacity_that_carries_half_the_heat": 0.97}, "heat_carriers_along_the_best_direction": {"median_speed_km_per_s": 2.9, "median_lifetime_ps": 12, "percent_of_heat_capacity_that_carries_half_the_heat": 0.58}, "heat_carriers_along_the_worst_direction": {"median_speed_km_per_s": 2.0, "median_lifetime_ps": 32, "percent_of_heat_capacity_that_carries_half_the_heat": 0.09}, "frequency_below_which_heat_is_carried_cm-1": {"50%": 43, "90%": 96}, "percent_of_heat_by_frequency_cm-1": {"0 to 20": 8, "20 to 40": 36, "40 to 60": 19, "60 to 80": 17, "80 to 100": 9, "100 to 120": 4, "120 to 140": 2, "over 140": 4}, "percent_of_heat_by_branch": {"1": 24, "2": 26, "3": 32, "4": 10, "5": 1, "6": 1, "7 to 30": 6}, "modes_that_carry_the_most_heat": [{"branch": 3, "at": "q = (1/11, 0, 1/9)", "equivalent_wavevectors": 12, "frequency_cm-1": 36, "speed_km_per_s": 5.7, "lifetime_ps": 30, "percent_of_heat": 7.3}, {"branch": 3, "at": "q = (1/11, 0, 0)", "equivalent_wavevectors": 6, "frequency_cm-1": 35, "speed_km_per_s": 5.9, "lifetime_ps": 37, "percent_of_heat": 5.4}, {"branch": 1, "at": "q = (1/11, 0, 1/9)", "equivalent_wavevectors": 12, "frequency_cm-1": 20, "speed_km_per_s": 2.7, "lifetime_ps": 78, "percent_of_heat": 4.1}, {"branch": 2, "at": "q = (1/11, 0, 1/9)", "equivalent_wavevectors": 12, "frequency_cm-1": 22, "speed_km_per_s": 3.4, "lifetime_ps": 38, "percent_of_heat": 3.3}, {"branch": 2, "at": "q = (1/11, 0, 0)", "equivalent_wavevectors": 6, "frequency_cm-1": 21, "speed_km_per_s": 3.6, "lifetime_ps": 49, "percent_of_heat": 2.6}, {"branch": 3, "at": "q = (1/11, 0, 2/9)", "equivalent_wavevectors": 12, "frequency_cm-1": 39, "speed_km_per_s": 4.4, "lifetime_ps": 21, "percent_of_heat": 2.5}, {"branch": 2, "at": "q = (1/11, 0, 1/3)", "equivalent_wavevectors": 12, "frequency_cm-1": 40, "speed_km_per_s": 4.6, "lifetime_ps": 20, "percent_of_heat": 2.4}, {"branch": 2, "at": "q = (1/11, 0, 4/9)", "equivalent_wavevectors": 12, "frequency_cm-1": 41, "speed_km_per_s": 4.7, "lifetime_ps": 18, "percent_of_heat": 2.4}], "heat_capacity_weighted_anharmonic_linewidth_percent_of_frequency": 1.9, "cubic_forces_at_classical_thermal_displacements_percent_of_harmonic": 16, "four_phonon_percent_of_heat_carrying_phonons_scattering": 8, "tunnelling_percent_of_conductivity": 3}, "measured": ["Measured on MnPS3 (C2/m): thermal conductivity 6.3 W/(m K) (single crystal, in the basal plane, 300 K, time-resolved magneto-optical Kerr effect).", "Measured on MnPS3 (C2/m): thermal conductivity 1.1 W/(m K) (single crystal, along c, 300 K, time-resolved magneto-optical Kerr effect)."], "structure": {"cell": {"a": 6.029, "c": 6.502}, "sites": [["Mn", "2c", "1/3", "2/3", 0], ["P", "2e", 0, 0, 0.169], ["S", "6k", 0.3257, 0, 0.2486]], "relaxed_in": "r²SCAN+rVV10", "starting_structure": "a calculated one from the Open Quantum Materials Database"}, "ground_state": {"method": "r²SCAN+rVV10", "program": "dft", "energy_above_hull_meV_per_atom": 0, "magnetic_order": "antiferromagnetic"}, "notes_on_the_results": {"notes": ["The conductivity would be 10% higher without four-phonon scattering, and 4% lower in the relaxation-time approximation.", "Our own correction for the longest sound waves, which phono3py's mesh samples poorly, gives 10% of the conductivity.", "The grains' walls are taken to scatter every phonon. The conductivity in grains includes 0.17 W/(m K) of tunnelling, which was calculated again with the walls' scattering added to the modes' widths. The values by axis within one grain include tunnelling.", "Tunnelling isn't calculated again for the mean values without four-phonon scattering and with one isotope of each element, but is held at 0.17 W/(m K).", "By the fitted force constants, the lowest optical mode at Γ is 76 cm⁻¹, with 68% of its kinetic energy on Mn and 32% on S; and the lowest mode of the waves that double the cell, at A, is 24 cm⁻¹, moving the atoms mostly perpendicular to c, with 51% of its kinetic energy on S, 32% on Mn and 17% on P. Under 40 cm⁻¹ the fit can be off by tens of cm⁻¹, and can hide a weak instability. A mode can be low because its atoms are heavy, so these shares needn't show which atom is held most loosely.", "A separate calculation of its harmonic spectrum, by frozen waves, found no imaginary mode at its own wavevectors."]}, "run_times": {"this_property": ["Drawing of randomly displaced supercells: 1 s on 4 vCPUs (AMD EPYC).", "r²SCAN+rVV10 single point, 54 runs (spin-polarised): from 12 s (100 atoms, 3 k-points) to 2.0 min (100 atoms, 8 k-points) on 16 vCPUs, summing to 40 min.", "PBEsol+U single point (20 atoms, 32 k-points, spin-polarised): 13 s on 4 vCPUs (Intel Xeon).", "PBEsol+U relaxation, 2 runs (20 atoms, spin-polarised): 6 s (108 k-points, 2 steps) and 12 s (32 k-points, 8 steps) on 16 vCPUs (Intel Xeon).", "PBEsol+U single point with band energies, 3 runs (20 atoms, 108 k-points, spin-polarised): from 14 s (bands at 39 k-points) to 19 s (bands at 35 k-points) on 16 vCPUs (Intel Xeon), summing to 48 s.", "PBEsol+U DFPT permittivity and Born charges with their ground state (20 atoms, 48 k-points, further k-points of its own for the field's response, spin-polarised): 72 s on 16 vCPUs (Intel Xeon).", "phono3py and FourPhonon, phonon Boltzmann transport with three-phonon scattering and randomly sampled four-phonon processes, after a fit of force constants to given forces (10 atoms, 1,089 three-phonon q-points): 5.0 min on 16 vCPUs (Intel Xeon).", "Together these used 13 vCPU-hours."]}}